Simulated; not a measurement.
{"formula": "RhPt6Au", "space_group": "P4/mmm", "property": "magnetic moments under pressure", "method": {"name": "r²SCAN, from cells of slightly less and more volume with the shape and atoms relaxed, at 0 K", "program": "dft", "known_error": "In our tests of r²SCAN on three strongly magnetic metals, the net moment's fall with pressure was within 12% of the measured one in two of them, but three times too small in YFe₂, and in 29 crystals whose d ln m/d ln V was 1 or more, another meta-GGA found no magnetic order in half, and typically differed by a factor of two in the rest."}, "notes": ["The values leave out spin–orbit coupling.", "The remaining notes are on the crystal's structure and ground state.", "The magnetic orders were compared without spin–orbit coupling, which is strong on Rh, and can change which is lowest.", "r²SCAN can give a metal moments that are too large, or that the real one lacks, and can choose the wrong order."], "structure": {"cell": {"a": 3.953, "c": 7.9}, "sites": [["Rh", "1a", 0, 0, 0], ["Pt", "1c", 0.5, 0.5, 0], ["Pt", "1d", 0.5, 0.5, 0.5], ["Pt", "4i", 0, 0.5, 0.2428], ["Au", "1b", 0, 0, 0.5]], "relaxed_in": "r²SCAN", "starting_structure": "a calculated one from the Alexandria database"}, "values": {"log_moment_slope_with_log_volume": 1.79, "hydrostatic_bulk_modulus_GPa": 246}, "ground_state": {"method": "r²SCAN", "program": "dft", "energy_above_hull_meV_per_atom": 25, "magnetic_order": "ferromagnetic"}, "notes_on_the_results": {"notes": ["With 2% less and more volume (steps of 0.02 in ln V), and the shape and atoms relaxed, in the same magnetic order, the pressure changes by +5.20 and −4.66 GPa, which is a bulk modulus of 246 GPa. Each 1% of volume changes a by 0.34% and c by 0.32%.", "The integral of the spin density's size, which is 0.47 μB per atom, changes by −3.73% when squeezed and by +3.44% when stretched, so d ln m/d ln V is 1.79. The net moment changes by −0.120 and +0.110 μB per formula unit."]}, "run_times": {"this_property": ["r²SCAN relaxation in a fixed cell, 5 runs (8 atoms, 810 k-points, spin-polarised): from 9 s (1 step) to 24 s (3 steps) on 16 vCPUs, summing to 75 s."]}}